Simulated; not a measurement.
{"fragment": "N2", "formula": "N2", "covered_by": "F*, 12 in the cell, or 11.9 a nm²", "face": "Rh(111)", "about": "Part of a network of reactions for the thermal atomic layer deposition of Rh on itself. The slab was cut from the crystal at rev-vdW-DF2's lattice (a = 3.811 Å), and is 6.6 Å thick, with its lowest 50% of atoms held. In rev-vdW-DF2's tests of this slab with Cl, CO and an adatom, a finer k-mesh than the energies' moved an energy of adsorption by up to 0.01 eV (0.6%), a wider cell (where the site was the same) by 0.04 eV (2.1%), and more held layers by 0.06 eV (3.0%), where the percentages are of those energies' mean size. The clean slab has no moment in rev-vdW-DF2, but r²SCAN+rVV10 has a magnetic state that is 3 meV an atom lower, which isn't used.", "method": "Plane-wave PAW DFT in our DFT code. rev-vdW-DF2 made the structures and vibrations, from starts that learned potentials proposed, and r²SCAN+rVV10, optB88-vdW and RPBE are single points on those structures. optB88-vdW is close kin to rev-vdW-DF2, so their agreement shows little. RPBE has no dispersion, so it binds large fragments too weakly, to the slab and to each other. A star marks what is adsorbed. Energies are electronic, with no zero-point energy unless they say so. PET-MAD ran with D3 dispersion. The slab is Rh64, with its lowest 32 atoms held, in a cell of 1.01 nm² by 22.5 Å, with a dipole correction. Its k-mesh is 2×2 shifted for structures and 3×3 shifted for energies, which are extrapolated from a Gaussian smearing of 0.2 eV. Each energy had a search for lower electronic states. rev-vdW-DF2's also tested for a magnet, and the other methods have spin only where it found one. In a bond or a structure the slab's atoms are marked (s) and the layer's (l), and z is from the slab's highest atom under the layer alone. Atoms count as bonded within 1.22 times the sum of their covalent radii plus 0.1 Å, and hollows of different stacking aren't told apart. Wavenumbers are with the slab held still, so by the reduced mass the stretch of a bond to one of its atoms is too low, by up to about half where that atom is much the lighter. The layer is held still too, so the stretch of a heavy atom's bond to one of its light atoms can be several times too low. The layer's copies are spectators, and whatever the equation names is added to them. Every structure has that same count, which stay whole on the slab but are arranged anew, and its energy is taken against the layer alone, as its own search arranged it, which needn't be the lowest way. What is added can squeeze the spectators into the rest of a small cell, which can cost more than on a wide face at this coverage. Only a metal atom that is added, bare or in a complex, may bond to spectators, and not if one of its ligands is their like. Any other bond to one counts as another species, and so as another step. Whether such a layer would form, or last at a process's temperature, isn't tested here.", "the_layer_alone_in_rev-vdW-DF2": {"copies_by_their_bonds": {"F to 2 Rh": 6, "F to 1 Rh": 4, "F to 3 Rh": 2}}, "known_errors": ["Against 9 binding energies of H, O and small molecules on Ru, Rh and Ir, derived from measurements, the mean absolute error was 0.33 eV (29% of the mean size) in rev-vdW-DF2, 0.49 (43%) in r²SCAN+rVV10, 0.33 (29%) in optB88-vdW and 0.29 (25%) in RPBE. In rev-vdW-DF2, all of them were too strong. RPBE's error is mostly that of NH₃ and two alkanes, which it binds too weakly or not at all. In rev-vdW-DF2, 7 differences between them of over 0.2 eV (0.61 on average) were 25% off, and 100% had the right sign. So rev-vdW-DF2 missed our pass mark (0.2 eV and 25%, with differences under 50% off and 85% right in sign). Trends between faces are barely tested. No measured case had a halogen, a precursor or a large ligand, or was on Mo or a compound.", "That check is of clean faces. Among spectators only two values were checked, water's binding among O on Ru and CO's barrier to burning among O on Rh (with 0.44 of a layer, against the measured 0.5), and the mean absolute error was 0.18 eV (20% of the mean size) in rev-vdW-DF2, 0.33 (37%) in r²SCAN+rVV10, 0.18 (21%) in optB88-vdW and 0.27 (30%) in RPBE. These are too few for a pass.", "A lower arrangement may exist. A fragment that is no step's reactant has seldom had such a start.", "Of 161 random states and tops on covered faces, a search twice as long from another seed found one lower by over 0.1 eV for 29 (18%), by 1.12 eV at most, and only a higher one for 25. It found one for 1 of the 2 that had none.", "In 14 random cases with no spin in the narrower cells, VASP's r²SCAN+rVV10 gave the saddles' heights over their two ends within 0.008 eV of this program's on average (1.0% of their mean size), and 0.04 eV at worst."], "search": "The learned potential PET-MAD relaxed 56 starts, and then 32 changes to the lowest. Another learned potential relaxed the lowest again. DFT relaxed 5 of the proposed structures.", "reaction": "N2(g) → N2*", "its_energy_eV": {"covered": {"rev-vdW-DF2": -0.51, "r²SCAN+rVV10": -0.63, "optB88-vdW": -0.52, "RPBE": 0.18, "range": "0.81 eV, 176% of their mean size (0.12 eV without RPBE)", "signs": "differ, but only by RPBE's"}, "clean": {"rev-vdW-DF2": -0.64, "r²SCAN+rVV10": -0.76, "optB88-vdW": -0.63, "RPBE": -0.21}}, "rise_from_the_clean_face_eV": {"rev-vdW-DF2": 0.13, "r²SCAN+rVV10": 0.13, "optB88-vdW": 0.11, "RPBE": 0.38, "range": "0.27 eV, 144% of their mean size (0.02 eV without RPBE)", "signs": "agree"}, "in_rev-vdW-DF2": {"bonded": "N to 1 Rh", "bonded_on_the_clean_face": "N to 1 Rh", "bonds_to_the_slab_Å": {"N1–Rh(s)": [2.01]}, "own_bonds_Å": {"N1–N2": 1.1}, "bader_charge_e": 0.06, "bader_charges_e": {"N1": -0.15, "N2": 0.2}, "work_function_eV": {"the_layer_alone": 8.14, "with_it": 7.93}, "wavenumbers_cm-1": "104 105 272 313 315 2286", "to_the_nearest_spectators_Å": ["N1–F(l) 2.77", "N1–F(l) 2.83", "N1–F(l) 2.83"], "structure_Å": "N1 0.00 0.00 2.06; N2 -0.02 0.01 3.17; Rh(s) 0.02 -0.01 0.05; F(l) -2.36 1.37 1.58; F(l) 2.83 0.09 1.86; F(l) 1.34 -2.49 1.86"}, "run_times": ["a search for a fragment's layers with the learned potential PET-MAD (88 atoms): 1,709 s on 16 vCPUs (AMD EPYC).", "anneals by molecular dynamics, and relaxations with a learned potential, and not DFT (76 atoms): 104 s on one shared H100.", "relaxations with a learned potential, and not DFT, 2 runs (76 to 78 atoms): 2 s each on one shared H100.", "rev-vdW-DF2 relaxation of a slab in our DFT code, 9 runs (76 to 78 atoms): 58 to 390 s each on 16 vCPUs (AMD EPYC, Intel Xeon).", "rev-vdW-DF2 single point on a slab in our DFT code, with a search for lower electronic states, 3 runs (76 to 78 atoms): 21 to 303 s each on 16 vCPUs (AMD EPYC).", "a search for a fragment's poses with the learned potential PET-MAD (66 atoms): 75 s on 16 vCPUs (AMD EPYC).", "a search for a fragment's poses among spectators with the learned potential PET-MAD (78 atoms): 262 s on 16 vCPUs (AMD EPYC).", "r²SCAN+rVV10 single point on a slab in our DFT code, with a search for lower electronic states, 2 runs (76 to 78 atoms): 120 to 144 s each on 16 vCPUs (AMD EPYC).", "optB88-vdW single point on a slab in our DFT code, with a search for lower electronic states, 2 runs (76 to 78 atoms): 36 to 50 s each on 16 vCPUs (AMD EPYC).", "RPBE single point on a slab in our DFT code, with a search for lower electronic states, 2 runs (76 to 78 atoms): 35 to 80 s each on 16 vCPUs (AMD EPYC, Intel Xeon).", "rev-vdW-DF2 force constants of an adsorbate by finite differences in our DFT code (78 atoms): 613 s on 16 vCPUs (Intel Xeon)."]}